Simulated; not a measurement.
{"formula": "Ti2FeRh5B2", "space_group": "P4/mbm", "property": "Bader charges", "method": {"name": "r²SCAN, with Bader's analysis of the density", "program": "our DFT code", "known_error": "In our tests on over 100 crystals, our DFT code's and VASP's mean charges of an element differed by 0.01 e in the median, and by about 0.3 e at most, in perchlorates, where our DFT code's match a calculation with all the electrons."}, "notes": ["Sites are numbered by element in the order of the structure's list, and are given only where an element's atoms differ by 0.05 e or more.", "A Bader charge is not an oxidation state: in a salt it's usually smaller, and in an alloy it also counts how the atoms share the space.", "Our own script averages the atoms' charges, and gives any maximum of the density on a bond between two like atoms of a non-metal or metalloid to those atoms.", "Electrons between the atoms, as in an electride, count as an atom's unless the density has a maximum there.", "The remaining notes are on the crystal's structure and ground state.", "r²SCAN puts the magnetic metals Cr, Fe and Co too low in energy beside many of their compounds, so one that has been made can seem unstable, most of all where that element is among its competing phases.", "r²SCAN can give a metal moments that are too large, or that the real one lacks, and can choose the wrong order."], "structure": {"cell": {"a": 9.123, "c": 3.013}, "sites": [["Ti", "4g", 0.176, 0.676, 0], ["Fe", "2a", 0, 0, 0], ["Rh", "2c", 0, 0.5, 0.5], ["Rh", "8j", 0.0718, 0.2153, 0.5], ["B", "4g", 0.3747, 0.8747, 0]], "relaxed_in": "r²SCAN", "starting_structure": "a calculated one from the Materials Project"}, "values": {"mean_charges_e": {"Ti": 1.54, "Fe": 0.59, "Rh": -0.7, "B": -0.08}, "charges_of_unlike_sites_e": {"Rh1": -0.61, "Rh2": -0.72}, "mean_basin_volumes_Å3": {"Ti": 9.7, "Fe": 10.5, "Rh": 16.3, "B": 7.1}}, "ground_state": {"method": "r²SCAN", "program": "our DFT code", "energy_above_hull_meV_per_atom": 63, "magnetic_order": "ferromagnetic"}, "run_times": {"this_property": ["Our DFT code, r²SCAN single point with Bader charges (20 atoms, 352 k-points, spin-polarised): 61 s on 16 vCPUs (AMD EPYC)."]}}